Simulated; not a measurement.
{"formula": "CuAlTeSe", "space_group": "Cc", "property": "electronic permittivity and Born charges", "method": {"name": "HSE06 perturbation theory, with the ions held, on the structure from r²SCAN", "program": "dft", "known_error": "In our tests of HSE06 on 19 crystals without moments, the electronic permittivity was typically 2% from the measured one, and at worst 35% too low."}, "notes": ["The indices and the reflectance, at normal incidence, hold well below the gap and above the vibrations, and the polarisability is by Clausius and Mossotti's relation. A single permittivity is a mean over directions, and the single index and the reflectance follow from the mean electronic permittivity. The principal indices are listed lowest first, and the birefringence is their spread.", "Tensors have x along a and y in the plane of a and b, and a Born tensor is that of the atom at its site's listed position, with a row for each direction of the field.", "The structure's stability wasn't tested in HSE06.", "The values leave out spin–orbit coupling.", "The remaining notes are on the crystal's structure and ground state.", "r²SCAN puts Cu's and Ag's filled d levels too high, so such a compound's gap is typically 0.6 to 1.1 eV too narrow, and can close."], "values": {"electronic_permittivity": 7.13, "refractive_index": 2.67, "principal_refractive_indices": [2.667, 2.668, 2.674], "birefringence": 0.008, "reflectance_below_the_gap": 0.207, "electronic_polarisability_Å3_per_formula_unit": 15.6, "electronic_permittivity_tensor": [[7.11, 0, -0.01], [0, 7.12, 0], [-0.01, 0, 7.15]], "born_charges_e": [{"site": "Cu", "mean": 0.84, "tensor": [[0.87, 0.03, 0.08], [-0.03, 0.86, 0.07], [0.04, 0.01, 0.79]]}, {"site": "Al", "mean": 2.51, "tensor": [[2.45, -0.15, -0.02], [0.17, 2.46, -0.02], [0.01, -0.01, 2.62]]}, {"site": "Te", "mean": -1.44, "tensor": [[-1.45, 0.14, -0.4], [0.11, -1.46, 0.28], [-0.37, 0.25, -1.41]]}, {"site": "Se", "mean": -1.91, "tensor": [[-1.87, -0.07, 0.35], [-0.16, -1.86, 0.48], [0.32, 0.43, -2.01]]}]}, "structure": {"cell": {"a": 8.228, "b": 8.225, "c": 7.037, "beta": 124.99}, "sites": [["Cu", "4a", 0, 0.1375, 0], ["Al", "4a", 0.0245, 0.3869, 0.499], ["Te", "4a", 0.1355, 0.1218, 0.7498], ["Se", "4a", 0.1385, 0.3758, 0.2491]], "relaxed_in": "r²SCAN", "starting_structure": "a calculated one from the Open Quantum Materials Database"}, "ground_state": {"method": "r²SCAN", "program": "dft", "energy_above_hull_meV_per_atom": 16, "magnetic_order": "none"}, "run_times": {"this_property": ["HSE06 single point (8 atoms, 3×3×3 k-mesh): 18 s on 16 vCPUs (AMD EPYC).", "HSE06 DFPT permittivity and Born charges with their ground state (8 atoms, 3×3×3 k-mesh, 6×6×6 k-mesh for the field's response in a reduced basis, 2×2×2 k-mesh for the exact exchange in that response): 9.4 min on 32 vCPUs (AMD EPYC).", "Together these used 5.1 vCPU-hours."]}}